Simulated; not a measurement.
{"property": "capture of carriers at a defect's level", "host": "SiGe, ordered as zinc blende (the real alloy is random)", "formula": "SiGe", "space_group": "F-43m", "defect": "Ni on a site of Si", "symbol": "Ni_Si", "level": "(0/-1)", "series": ["Capture at the levels of Ni_Si in SiGe, ordered as zinc blende (the real alloy is random)", "Capture at the (0/-1) level of Ni_Si in SiGe, ordered as zinc blende (the real alloy is random), alone and with a neighbouring defect", "Capture at the (0/-1) level of defects on a site of Si in SiGe, ordered as zinc blende (the real alloy is random)", "Capture at the (0/-1) level of Ni on a group-IV site, in several hosts"], "method": "Every value is calculated by DFT, and not measured, in our plane-wave PAW DFT code. Each is under its method's name: the screened hybrid HSE06; DD-r²SCAN, which is r²SCAN with a share of 1/ε∞ = 0.081 of unscreened exact exchange; the middle-range hybrid HISS; or plain r²SCAN, whose gap is too narrow. The cell has 216 sites, on r²SCAN's lattice, with a shifted 2×2×2 k-mesh and smooth cutoffs centred on 360 eV (HSE06 and HISS) and 480 eV (DD-r²SCAN and r²SCAN). The defect's runs and the band edges take large frozen cores for Ge. Each charge's start came from a search of many sites, shapes and spins in r²SCAN and HSE06. HSE06 relaxed those starts. To find two states that a downhill path joins, one charge's structure is then given the other charge and relaxed. Each method relaxed both states at those spins, and followed each along the line through the minima, with closed shells kept unpolarised. Lower electronic states were searched for at both minima's structures, and not at the other points. The points take a looser SCF tolerance than the default, which moved a test's energy by under 0.2 meV. Where the carrier leaves its orbital on the defect, the difference of the two curves is extended as a straight line. Levels have Kumagai and Oba's correction (Phys. Rev. B 89, 195205), and count from that method's own band edges. Cross-sections follow Alkauskas, Yan and Van de Walle (Phys. Rev. B 90, 075202), on each method's anharmonic curves. All take HSE06's electron–phonon coupling with the bands within 26 meV of the edge, uncorrected for the cell's charge, and a point charge's Sommerfeld factor at HSE06's harmonic mean mass. That analysis is by our own code. There is no spin–orbit coupling, dispersion term, vibrational entropy or narrowing of the gap by vibrations.", "lab_check": {"result": "This kind missed most of the marks that were set before it was compared with measurements. Only its levels passed. The figures are HSE06's, mostly for Si, Ge and GaN, and no gate oxide or silicon nitride was checked.", "levels": "Passed in HSE06 and DD-r²SCAN, and missed in the other two. 55 of 57 were found, and missed by 0.13 eV on average (10% of the gap), and by up to 0.67. DD-r²SCAN's missed by 0.13, HISS's by 0.18 and r²SCAN's by 0.28. Differences within a host missed by 0.14 eV, which is 90% of their mean size, though those over 0.2 eV had the right sign in 93% of pairs. The only three in oxides (Ga₂O₃ and ZnO) were all about 0.4 eV too shallow (34 to 71% of their depth). HSE06's gaps of GaN and AlN are 8% too narrow, and the other hybrids' 5 to 16% too wide. Oxides' gaps may be further off.", "relaxation_energies": "Missed. 20 were too large by 0.17 eV on average (53% of the measured mean), as an offset and not a factor, and the other hybrids' were larger still. In GaN about 0.07 eV of that comes from how the measured ones are defined. Changes within a host were good to 28%, and those over 0.1 eV had the right sign in 96% of pairs. Ten phonon energies were 37% too low, largely as they leave out the ions beyond the cell.", "light": "Missed. All 16 energies were too low, by 0.45 eV on average (17%; DD-r²SCAN's missed by 12% and HISS's by 11%) and by up to 1.3 in ZnO, though changes over 0.2 eV within a host all had the right sign. Ten widths in GaN were within 11% on average, but their order was unreliable.", "cross_sections": "Missed badly. 30 of 44 got a value. The 16 that release under three times their relaxation energy were off by a median factor of 10, and by up to 10⁵. The other 14 were off by a median factor of about 6,000, and by up to 10¹⁰ or more, nearly all too low, as were all 7 at attractive centres.", "barriers": "Missed. The cross-sections' own had a value for only 11, which missed by 0.02 eV on average, or as much as their size. Of the 16 classical barriers on the curves, 8 were under 0.1 eV, and the rest were 0.12 to 2.3 eV. So a high barrier or a small cross-section here doesn't show that the real capture is slow."}, "known_error": "A random sample, of 69 levels of 25 defects, was repeated in HSE06 in a cell about twice as large, at one k-point. In gaps over 2 eV the levels moved by 0.3% of the gap on average, the relaxation energies by 1.5% of their mean and the barriers by 5% of theirs. In narrower gaps those were 1.3%, 7% and 27%, the last mostly in a few cases. Cross-sections typically moved under twofold, but at worst by over 10⁵ (in Ge). By the later, fuller set of those repeats, about one in nine distances between the minima, and one in seven Huang–Rhys factors, moved by 10% or more. Searching 26 crossings in all coordinates changed their barriers by about 20% of their mean, and lowered 5 by over 0.1 eV. In a small cell, VASP's HSE06 repeated 172 sums of the two relaxation energies to 0.3% of their mean in the wider gaps, and to 0.5% in the narrower. In one more it ended in another electronic state, and was 55% higher. A barrier that rests on an extended curve is rough. Searching 47 defects again, with three times the random moves, found a state that was over 0.1 eV lower at 5 of their 154 stable charges (3%), all in oxides.", "definitions": "Q is the mass-weighted distance along the straight line from the higher charge's minimum (x = 0) to the lower's (x = 1). A charge's relaxation energy is its energy at the other's structure above its own minimum. Its phonon energy is from the cell's curvature along Q about that minimum, and its Huang–Rhys factor counts the phonons in its relaxation. A barrier on the curves is the least classical energy at which the two states meet, with the carrier at its band's edge. Tunnelling or a crossing off the line can make a real activation energy far lower, and a repulsive centre's field adds to it. Marcus's is (released − λ)²/4λ, for the mean relaxation energy λ, where the two are within twofold. A capture is inverted if it releases more than the final charge's relaxation energy. Light's energies are vertical ones, between the level and that band's edge. They're given where they lie in the gap and both charges keep the carrier on the defect, and don't show that it glows. A width is at half height, for a Gaussian. It takes one vibration along the line for all those in the cell, and so is narrower than they would give wherever soft and stiff ones both take part. A cross-section is for direct capture by many phonons alone, into one final structure, and is the coefficient over √(3kT/m), with the density-of-states mass. It leaves out capture through excited or hydrogen-like states, other vibrations, Auger capture and light, so a real one can be far larger. The carrier is taken to be in its band, though many oxides trap holes by themselves. A host's atom between the sites, with an empty site beside it, has sometimes just swung aside by about 1 Å, with its bonds whole. A small v is a vacancy.", "notes_with_values_in_HSE06_unless_they_name_another_method": ["Some of these results are doubtful; see the notes after them."], "band_gap_eV": {"HSE06": 1.09, "DD-r²SCAN": 1.1, "HISS": 1.35, "r²SCAN": 0.77}, "level_above_valence_band_eV": {"HSE06": 0.36, "DD-r²SCAN": 0.45, "HISS": 0.43, "r²SCAN": 0.37}, "distance_between_the_minima_u½Å": {"HSE06": 3.1, "DD-r²SCAN": 2.82, "HISS": 3.86, "r²SCAN": 2.72}, "longest_move_of_an_atom_Å": {"HSE06": 0.22, "DD-r²SCAN": 0.19, "HISS": 0.19, "r²SCAN": 0.17}, "states": [{"charge": 0, "net_spin_μB": 2, "structure_in_HSE06": "One Ni lies on a 4-fold site of Si, with 4 Ge at 2.34 Å.", "relaxation_energy_eV": {"HSE06": 0.15, "DD-r²SCAN": 0.15, "HISS": 0.15, "r²SCAN": 0.14}, "phonon_energy_meV": {"HSE06": 12, "DD-r²SCAN": 13, "HISS": 12, "r²SCAN": 11}, "Huang_Rhys_factor": {"HSE06": 13.0, "DD-r²SCAN": 12.0, "HISS": 12.0, "r²SCAN": 12.0}}, {"charge": -1, "net_spin_μB": 1, "structure_in_HSE06": "One Ni lies on a 4-fold site of Si, with 4 Ge at 2.30 to 2.35 Å.", "relaxation_is_a_rough_one_from_an_extended_curve_in": "DD-r²SCAN, HISS and r²SCAN", "relaxation_energy_eV": {"HSE06": 0.12, "DD-r²SCAN": 0.16, "HISS": 0.2, "r²SCAN": 0.13}, "phonon_energy_meV": {"HSE06": 13, "DD-r²SCAN": 13, "HISS": 13, "r²SCAN": 13}, "Huang_Rhys_factor": {"HSE06": 9.6, "DD-r²SCAN": 12.0, "HISS": 15.0, "r²SCAN": 11.0}}], "electron_capture": {"reaction": "Ni_Si(0) + e⁻ → Ni_Si(-1)", "centre": "neutral", "energy_released_eV": {"HSE06": 0.73, "DD-r²SCAN": 0.64, "HISS": 0.92, "r²SCAN": 0.41}, "barrier_rests_on_an_extended_curve_in": "DD-r²SCAN, HISS and r²SCAN", "barrier_on_the_curves_eV": {"HSE06": "not found, as too few points count", "DD-r²SCAN": 0.26, "HISS": "0.9 to 1.6, by where the extension begins", "r²SCAN": 0.09}, "Marcus's_barrier_eV": {"HSE06": 0.64, "DD-r²SCAN": 0.39, "HISS": 0.77, "r²SCAN": 0.14}, "emitted_light_eV": {"HSE06": 0.61}, "its_width_at_0_K_eV": {"HSE06": 0.05}, "absorbed_light_that_frees_the_carrier_eV": {"HSE06": 0.88, "DD-r²SCAN": 0.8, "HISS": 1.07, "r²SCAN": 0.54}, "direct_multiphonon_cross_section_at_300_K_cm²": {"DD-r²SCAN": 2.5e-19, "r²SCAN": 6.4e-17}, "in_HSE06": {"coupling_eV_per_u½Å": 0.0027, "coupling_taken_at": "Ni_Si(-1)", "Sommerfeld_factor_at_300_K": 1.0}}, "hole_capture": {"reaction": "Ni_Si(-1) + h⁺ → Ni_Si(0)", "centre": "attractive", "energy_released_eV": {"HSE06": 0.36, "DD-r²SCAN": 0.45, "HISS": 0.43, "r²SCAN": 0.37}, "barrier_rests_on_an_extended_curve_in": "HSE06, DD-r²SCAN, HISS and r²SCAN", "barrier_on_the_curves_eV": {"HSE06": 0.12, "DD-r²SCAN": 0.18, "HISS": 0.36, "r²SCAN": 0.12}, "Marcus's_barrier_eV": {"HSE06": 0.1, "DD-r²SCAN": 0.14, "HISS": 0.09, "r²SCAN": 0.1}, "emitted_light_eV": {"HSE06": 0.21, "DD-r²SCAN": 0.3, "HISS": 0.28, "r²SCAN": 0.23}, "its_width_at_0_K_eV": {"HSE06": 0.09, "DD-r²SCAN": 0.1, "HISS": 0.07, "r²SCAN": 0.09}, "absorbed_light_that_frees_the_carrier_eV": {"HSE06": 0.49}, "no_cross_section": "No usable electron–phonon coupling was obtained."}, "agreement_between_methods": {"the_level_lies": {"in the gap's lower half": "HSE06, DD-r²SCAN, HISS and r²SCAN"}, "the_lower_barrier_on_the_curves_is": {"the hole's": "DD-r²SCAN", "neither, within 0.05 eV or both too high": "r²SCAN"}, "the_electron's_capture_is": {"inverted": "HSE06, DD-r²SCAN, HISS and r²SCAN"}, "the_hole's_capture_is": {"inverted": "HSE06, DD-r²SCAN, HISS and r²SCAN"}, "range_of_λ_among_the_hybrids_as_percent_of_its_mean": 27}, "atoms_in_HSE06": {"orbital_that_takes_the_carrier": "By Löwdin's projections at x = 0.5 and one k-point, which can make like atoms differ, it has 22% on Ni1 (mostly d), 18% on Ge1 (mostly p) and 18% on Ge4 (mostly p), and 9% on the half of the atoms that is furthest from the defect.", "bonds_and_near_distances_that_change_most_Å_from_0_to_-1": ["Ge1–Si1 2.388 → 2.344", "Si2–Ge4 2.388 → 2.344", "Ge4–Ni1 2.337 → 2.300", "Ge1–Ni1 2.337 → 2.300", "Si2–Ge6 2.399 → 2.373", "Si1–Ge5 2.398 → 2.373"], "columns": "atom | place at x = 0, in Å from the defect's middle | move to x = 1, in Å | moments at x = 0 and 1, in μB", "nearest_atoms": ["Ni1 | 0.00 0.00 0.00 | 0.00 -0.22 0.00 | 0.98 0.89", "Ge1 | 1.38 -1.29 1.38 | 0.08 0.06 0.08 | 0.11 -0.01", "Ge2 | -1.38 1.29 1.38 | 0.06 -0.08 -0.06 | 0.11 0.02", "Ge3 | 1.38 1.29 -1.38 | -0.06 -0.07 0.06 | 0.11 0.02", "Ge4 | -1.38 -1.29 -1.38 | -0.08 0.06 -0.08 | 0.10 -0.01", "Si1 | 2.80 0.01 2.79 | 0.07 0.01 0.07 | 0.03 0.00", "Si2 | -2.80 0.01 -2.80 | -0.07 0.01 -0.07 | 0.03 0.00", "Ge5 | 4.18 -1.39 4.17 | 0.04 0.00 0.04 | 0.02 0.00", "Ge6 | -4.18 -1.39 -4.18 | -0.04 0.00 -0.04 | 0.02 0.00"]}, "curves_in_HSE06": {"columns": "x | Q in u½Å | the cell's energy in eV above its own minimum, of Ni_Si(0) | of Ni_Si(-1). Brackets mark a point that the curve leaves out, as one charge's electrons are changing their state there or before it, and a dash one that wasn't obtained.", "points": ["-4.36 | -13.53 | (2.488) | –", "-3.21 | -9.96 | (1.365) | –", "-2.30 | -7.15 | (0.642) | –", "-0.93 | -2.87 | (0.096) | (0.234)", "0.00 | 0.00 | 0.000 | 0.121", "0.25 | 0.78 | 0.011 | 0.084", "0.50 | 1.55 | 0.041 | 0.044", "0.75 | 2.33 | 0.088 | 0.011", "1.00 | 3.10 | 0.150 | 0.000", "1.89 | 5.86 | (0.475) | 0.160", "2.69 | 8.36 | (0.981) | 0.628", "3.47 | 10.76 | (1.762) | 1.412", "4.28 | 13.29 | – | 2.590"]}, "host_crystal": {"primitive_cell_Å": ["2.7734 -2.7734 0.0000", "-2.7734 0.0000 -2.7734", "2.7734 2.7734 0.0000"], "supercell_matrix": [[3, 6, 3], [3, 0, 3], [3, 0, -3]], "nearest_image_Å": 16.6, "means_over_directions_in_HSE06": {"optical_permittivity": 12.37, "static_permittivity": 12.4}, "masses_of_one_band_and_valley_in_HSE06": {"electron": {"density_of_states": 0.33, "harmonic_mean": 0.26}, "hole": {"density_of_states": 0.46, "harmonic_mean": 0.16}}}, "notes_on_the_results": {"notes_with_values_in_HSE06_unless_they_name_another_method": ["The search for starts, in HSE06 or r²SCAN, met a state a little under its own lowest Ni_Si(0), at this charge or another, in which the host had rearranged further or another defect had formed. That state wasn't taken as a start.", "In the search for starts Ni_Si(0) had another spin within 0.1 eV, so its spin is undecided.", "The search's lowest Ni_Si(-1) in HSE06 had three unpaired electrons. A distorted one with a single unpaired electron was chosen by hand instead, as the likelier real state.", "In DD-r²SCAN and r²SCAN the carrier changes its orbital on the defect between the minima. The curves keep to one orbital, so barriers beyond that change are less sure.", "In HISS Ni_Si(-1) changes its electronic state on the way to the conduction band, probably as its remaining hole hops to the carrier's atom. Its curve is extended from before that change."]}, "run_times": ["HSE06 relaxation and search for lower electronic states in our DFT code, 2 runs (216 atoms): 54 to 89 s each on one H200.", "HSE06 relaxation and search for lower electronic states in our DFT code (216 atoms): 88 s on one H100.", "HSE06 in our DFT code: both charges' relaxations, the points of both curves, and the searches for lower electronic states (216 atoms): 591 s on one H200.", "HSE06 relaxation of the perfect supercell, and band edges in the primitive cell, in our DFT code (216 atoms): 20 s on one H200.", "HSE06 electron–phonon couplings with the band edges in our DFT code (216 atoms): 415 s on one H200.", "DD-r²SCAN in our DFT code: both charges' relaxations, the points of both curves, and the searches for lower electronic states (216 atoms): 1,129 s on one H100.", "DD-r²SCAN relaxation of the perfect supercell, and band edges in the primitive cell, in our DFT code (216 atoms): 28 s on one H100.", "HISS in our DFT code: both charges' relaxations, the points of both curves, and the searches for lower electronic states (216 atoms): 1,028 s on one H200.", "HISS relaxation of the perfect supercell, and band edges in the primitive cell, in our DFT code (216 atoms): 24 s on one H200.", "r²SCAN in our DFT code: both charges' relaxations, the points of both curves, and the searches for lower electronic states (216 atoms): 5,390 s on 32 vCPUs (AMD EPYC).", "r²SCAN relaxation of the perfect supercell, and band edges in the primitive cell, in our DFT code (216 atoms): 160 s on 32 vCPUs (Intel Xeon)."]}